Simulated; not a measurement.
{"formula": "Cs2CeCl6", "space_group": "P-3m1", "property": "dielectric response", "method": {"name": "r²SCAN perturbation theory for the field, and r²SCAN+rVV10 finite displacements for the vibrations, at 0 K", "program": "dft", "known_error": "In our tests against measurements, in r²SCAN, electronic permittivities under 5, in transition metals' compounds, were typically 10% off (4 crystals), and static ones under 20 were 4% off (85, mostly measured at room temperature)."}, "notes": ["The indices and the reflectance, at normal incidence, hold well below the gap and above the vibrations, and the polarisability is by Clausius and Mossotti's relation. A single permittivity is a mean over directions, and the single index and the reflectance follow from the mean electronic permittivity. The principal indices are listed lowest first, and the birefringence is their spread.", "Tensors have x along a and y in the plane of a and b, and a Born tensor is that of the atom at its site's listed position, with a row for each direction of the field.", "The listed frequencies are harmonic, at Γ and transverse, with each degenerate set given once. Stability away from Γ wasn't calculated.", "The remaining notes are on the crystal's structure and ground state.", "The gap of a halide in r²SCAN+rVV10 is typically 25 to 35% too narrow, by our tests."], "structure": {"cell": {"a": 7.43, "c": 5.969}, "sites": [["Cs", "2d", "1/3", "2/3", 0.2633], ["Ce", "1a", 0, 0, 0], ["Cl", "6i", 0.1696, 0.8304, 0.757]], "relaxed_in": "r²SCAN+rVV10", "starting_structure": "a calculated one from the Materials Project"}, "values": {"static_permittivity": 6.51, "electronic_permittivity": 3.14, "ionic_permittivity": 3.37, "refractive_index": 1.77, "principal_refractive_indices": [1.74, 1.786, 1.786], "birefringence": 0.046, "reflectance_below_the_gap": 0.077, "electronic_polarisability_Å3_per_formula_unit": 28.3, "static_permittivity_tensor": [[6.9, 0, 0], [0, 6.9, 0], [0, 0, 5.72]], "electronic_permittivity_tensor": [[3.19, 0, 0], [0, 3.19, 0], [0, 0, 3.03]], "born_charges_e": [{"site": "Cs", "mean": 1.39, "tensor": [[1.42, 0, 0], [0, 1.42, 0], [0, 0, 1.35]]}, {"site": "Ce", "mean": 3.88, "tensor": [[4.04, 0, 0], [0, 4.04, 0], [0, 0, 3.55]]}, {"site": "Cl", "mean": -1.11, "tensor": [[-1.37, 0.39, 0.57], [0.39, -0.92, -0.33], [0.53, -0.3, -1.04]]}], "infrared_active_frequencies_cm-1": [64, 65, 100, 102, 117, 269, 274], "permittivity_that_each_adds": [0.41, 1.64, 0.02, 0.27, 0.27, 0.55, 0.22], "other_optical_frequencies_cm-1": [44, 51, 52, 63, 96, 120, 131, 229, 291], "highest_polar_longitudinal_frequency_cm-1": 304}, "ground_state": {"method": "r²SCAN+rVV10", "program": "dft", "energy_above_hull_meV_per_atom": 0, "magnetic_order": "none"}, "notes_on_the_results": {"notes": ["Of the 3.37 that the ions add to the mean permittivity, 1.64 comes from the vibration at 65 cm⁻¹ (kinetic energy 56% Cs, 29% Cl and 15% Ce), 0.55 from that at 269 cm⁻¹ (67% Cl and 33% Ce) and 0.41 from that at 64 cm⁻¹ (55% Cs, 27% Ce and 18% Cl). The polar vibrations' mean frequency, weighted by what each adds and taken over inverse squares, is 78 cm⁻¹.", "The lowest optical vibration's kinetic energy is 100% Cl, and the highest one's 100% Cl.", "The structure's symmetry forbids piezoelectricity."]}, "run_times": {"this_property": ["r²SCAN+rVV10 finite-difference Γ-point phonons with their ground state (9 atoms, 80 k-points): 4.1 min on 16 vCPUs (AMD EPYC).", "r²SCAN DFPT permittivity and Born charges with their ground state (9 atoms, 80 k-points, 96-point k-mesh for the field's response in a reduced basis, 10×10×10 k-mesh for the sum of the electric susceptibility): 2.0 min on 16 vCPUs (AMD EPYC).", "Together these used 98 vCPU-minutes."]}}